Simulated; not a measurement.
{"step": "Al(C2H5)Cl* → Al(C2H5)* + Cl*", "face": "RuAl(100)", "about": "Part of a network of reactions for the thermal atomic layer deposition of RuAl on itself. The slab was cut from the crystal at rev-vdW-DF2's lattice (a = 2.993 Å), and is 8.8 Å thick, with its lowest 57% of atoms held and Al outermost. In rev-vdW-DF2 it had the lowest surface energy of 8 endings of 5 low-index faces that aren't polar, each in its smallest cell, at chemical potentials midway between those of the film's equilibria with its two neighbouring solids. In rev-vdW-DF2's tests of this slab with Cl, CO and an adatom, a finer k-mesh than the energies' moved an energy of adsorption by up to 0.02 eV (0.9%), a wider cell (where the site was the same) by 0.02 eV (0.9%), and more held layers by 0.02 eV (1.2%), where the percentages are of those energies' mean size.", "method": "Plane-wave PAW DFT in our DFT code. rev-vdW-DF2 made the structures and vibrations, from starts that learned potentials proposed, and r²SCAN+rVV10, optB88-vdW and RPBE are single points on those structures. optB88-vdW is close kin to rev-vdW-DF2, so their agreement shows little, and RPBE has no dispersion, so it binds large fragments too weakly. A star marks what is adsorbed. Each fragment is alone in its cell on a clean face, where a film that grows is crowded and rough. Energies are electronic, with no zero-point energy unless they say so. The slab is Al48Ru36, with its lowest 48 atoms held, in a cell of 1.07 nm² by 27.5 Å, with a dipole correction. Its k-mesh is 2×2 shifted for structures and 3×3 for energies, which are extrapolated from a Gaussian smearing of 0.2 eV. Each energy had a search for lower electronic states. rev-vdW-DF2's also tested for a magnet, and the other methods have spin only where it found one. Wavenumbers are with the slab held still, so by the reduced mass the stretch of a bond to one of its atoms is too low, by up to about half where that atom is much the lighter. Reactants and products are each at their lowest found, and apart, from runs that aren't among those timed here. Atoms count as bonded within 1.22 times the sum of their covalent radii plus 0.1 Å, and hollows of different stacking aren't told apart.", "search": "The learned potential PET-MAD began 18 scans and 40 guesses with the bonds half made, and refined the lowest, which it also tried at 24 other places. Another learned potential climbed from 32 copies of the lowest tops. DFT tried 4 of the lowest paths, and a lower one may exist. Moves between sites and conformers are taken to be faster than the step. One calculator jumped between all these structures, which is the likely cause of any warning on its trajectory's energy.", "known_errors": ["Against 15 barriers of small molecules on Ru, Rh, Ir and NiAl, derived from measurements (three are those of functionals that match molecular beams, one of them RPBE), the mean absolute error was 0.41 eV (46% of the mean size) in rev-vdW-DF2, 0.50 (55%) in r²SCAN+rVV10, 0.35 (39%) in optB88-vdW and 0.16 (18%) in RPBE. On average rev-vdW-DF2 put the 7 from the gas 0.56 eV (77%) too low, the 5 splittings on the surface 0.29 eV (31%) too low and the 3 recombinations 0.28 eV (22%) too high. In rev-vdW-DF2, 29 differences between them of over 0.2 eV (0.87 on average) were 58% off, and 86% had the right sign. So rev-vdW-DF2 missed our pass mark (0.2 eV and 25%, with differences under 50% off and 85% right in sign). RPBE met it. Trends between faces are barely tested. No measured case had a halogen, a precursor or a large ligand, or was on Mo or a silicide.", "In all 26 whole reactions that were checked against tabulated enthalpies (of metal halides, carbonyls and RuO₄), all four methods put the way from the gaseous precursor to the film too far uphill, by a mean 1.6 to 1.9 eV a molecule (47% to 57% of the mean size). Their spread doesn't show this error, and how it's shared among the steps is unknown.", "A random 162 steps were searched again on PET-MAD alone, about three times as hard and from another seed. In rev-vdW-DF2 its top was over 0.1 eV lower (about 14% of a typical barrier) in 24, and that much higher in 11. Only 10 of the lower ones were converged saddles that lead to the products, and those were at most 0.5 eV lower.", "As a test of the program alone, VASP made r²SCAN+rVV10 single points on the same structures for 1099 steps of smaller fragments without spin. Its barriers differed from our DFT code's by a mean 0.004 eV (0.6% of their mean size), and by at most 0.03."], "outcome": "The top is a saddle that was converged on DFT's forces, with a negative curvature along its mode. DFT relaxations from its two sides gave the structures before and after it. Those could stop at 0.05 eV/Å, so either may be a shelf and no true minimum.", "top_above_the_reactants_eV": {"rev-vdW-DF2": 0.58, "r²SCAN+rVV10": 0.73, "optB88-vdW": 0.55, "RPBE": 0.53, "range": "0.20 eV, 33% of their mean size (0.18 eV without RPBE)"}, "reaction_energy_eV": {"rev-vdW-DF2": 0.41, "r²SCAN+rVV10": 0.63, "optB88-vdW": 0.44, "RPBE": 0.39, "range": "0.24 eV, 51% of their mean size (0.22 eV without RPBE)", "signs": "agree"}, "rates": {"about": "By transition-state theory, at kT/h over the highest in free energy of the top and the two sides, with no tunnelling, diffusion or count of equivalent paths. Where two fragments meet, a constant is per site, and is to be multiplied by both coverages. The adsorbate's atoms vibrate harmonically on a rigid slab, with imaginary modes and those under 50 cm⁻¹ raised to that, which understates the entropy of what is loosely bound.", "°C": [200, 300, 400], "forward": {"rev-vdW-DF2_zero_point_change_to_the_top_eV": -0.01, "rev-vdW-DF2_prefactor_over_the_top_at_300_°C_per_s": "6.6e+12", "log10_rate_constant_per_s": {"rev-vdW-DF2": [6.7, 7.8, 8.6], "r²SCAN+rVV10": [5.1, 6.5, 7.5], "optB88-vdW": [7.1, 8.1, 8.8], "RPBE": [7.3, 8.3, 9.0], "range": [2.2, 1.8, 1.5], "range_without_RPBE": [2.0, 1.6, 1.3]}}, "backward": {"rev-vdW-DF2_zero_point_change_to_the_top_eV": 0.03, "rev-vdW-DF2_prefactor_over_the_top_at_300_°C_per_s": "3.1e+12", "log10_rate_constant_per_s": {"rev-vdW-DF2": [10.3, 10.7, 11.0], "r²SCAN+rVV10": [11.1, 11.3, 11.5], "optB88-vdW": [11.0, 11.3, 11.4], "RPBE": [10.7, 11.1, 11.3], "range": [0.8, 0.6, 0.5], "range_without_RPBE": [0.8, 0.6, 0.5]}}}, "in_rev-vdW-DF2": {"apart": {"Al(C2H5)Cl*": "Al to 4 Al and 1 Ru; Cl to 1 Al", "Al(C2H5)*": "Al to 4 Al and 1 Ru; C to 1 Al", "Cl*": "Cl to 1 Al"}, "along_the_path": {"before": {"eV_against_the_top_on_the_structures_mesh": -0.59, "parting_Al1–Cl9_Å": 2.31, "bonded": "Al to 4 Al and 1 Ru; Cl to 1 Al"}, "top": {"eV_against_the_top_on_the_structures_mesh": 0.0, "parting_Al1–Cl9_Å": 3.86, "bonded": "Al to 4 Al and 1 Ru; Cl to 2 Al"}, "after": {"eV_against_the_top_on_the_structures_mesh": -0.06, "parting_Al1–Cl9_Å": 4.74, "bonded": "Al to 4 Al and 1 Ru; Cl to 1 Al"}}, "at_the_top": {"bonds_to_the_slab_Å": {"Al1–Ru(s)": [2.35], "Al1–Al(s)": [2.82, 2.84, 2.88, 2.89], "Cl9–Al(s)": [2.35, 2.79]}, "own_bonds_Å": {"Al1–C2": 1.97, "C2–H3": 1.1, "C2–H4": 1.1, "C2–C5": 1.54, "C5–H6": 1.1, "C5–H7": 1.1, "C5–H8": 1.1}, "bader_charge_e": 0.07, "bader_charges_e": {"Al1": 1.62, "C2": -0.69, "H3": 0.01, "H4": -0.0, "C5": 0.03, "H6": -0.0, "H7": -0.01, "H8": -0.02, "Cl9": -0.86}, "work_function_eV": {"clean": 3.36, "with_it": 3.65}, "d_band_centre_of_the_bonded_atoms_when_clean_eV": -1.24, "largest_move_of_a_slab_atom_Å": 0.65, "wavenumbers_cm-1": "8i 40 50 75 84 96 136 201 212 219 284 580 616 898 927 967 1159 1208 1361 1388 1442 1455 2922 2928 2964 2977 2990", "structure_Å": "Al1 0.00 0.00 1.73; C2 0.05 -0.32 3.68; H3 0.87 0.28 4.10; H4 -0.88 0.06 4.13; C5 0.25 -1.81 4.00; H6 0.26 -1.99 5.09; H7 1.20 -2.18 3.60; H8 -0.56 -2.43 3.58; Cl9 3.76 -0.68 2.27; Ru(s) 0.05 -0.02 -0.61; Al(s) 0.52 -2.30 0.06; Al(s) -0.42 2.27 0.11; Al(s) 2.36 0.39 0.12; Al(s) -2.25 -0.49 0.08; Al(s) 4.55 -1.26 0.13"}}, "run_times": ["a search for a fragment's poses with the learned potential PET-MAD (93 atoms): 549 s on 16 vCPUs (AMD EPYC).", "a search for a step's saddles with the learned potential PET-MAD (93 atoms): 2,008 s on 16 vCPUs (Intel Xeon).", "rev-vdW-DF2 search for a saddle and its ends in our DFT code, with the learned potential PET-MAD choosing the steps, 2 runs (93 atoms): 587 to 723 s each on 16 vCPUs (AMD EPYC, Intel Xeon).", "rev-vdW-DF2 relaxation of a slab in our DFT code (84 atoms): 28 s on 16 vCPUs (AMD EPYC).", "rev-vdW-DF2 single point on a slab in our DFT code, with a search for lower electronic states, 3 runs (84 to 93 atoms): 16 to 222 s each on 16 vCPUs (AMD EPYC).", "r²SCAN+rVV10 single point on a slab in our DFT code, with a search for lower electronic states, 2 runs (84 to 93 atoms): 105 to 182 s each on 16 vCPUs (AMD EPYC, Intel Xeon).", "optB88-vdW single point on a slab in our DFT code, with a search for lower electronic states, 2 runs (84 to 93 atoms): 30 to 129 s each on 16 vCPUs (AMD EPYC, Intel Xeon).", "RPBE single point on a slab in our DFT code, with a search for lower electronic states, 2 runs (84 to 93 atoms): 25 to 42 s each on 16 vCPUs (AMD EPYC).", "searches for saddles and their ends with a learned potential, and not DFT (93 atoms): 27 s on one shared H100.", "rev-vdW-DF2 force constants of an adsorbate by finite differences in our DFT code, 2 runs (93 atoms): 315 to 632 s each on 16 vCPUs (AMD EPYC, Intel Xeon)."]}